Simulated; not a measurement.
{"formula": "BaAg2VS4", "space_group": "I222", "property": "relaxed structure and formation energy", "method": {"name": "r²SCAN", "program": "dft", "known_error": "On magnetic metals in our tests, it missed measured formation enthalpies by 0.08 eV per atom and volumes by 2% on average. Its competing phases and elements may have used one too. Put on one zero, their energies agreed within 0.13 meV per atom in nine of ten, but about one magnetic run in fifty ended in another state."}, "notes": ["A learned potential took the relaxation's first steps, and DFT finished it. No distortion of lower symmetry was looked for, except any that an order of spins or orbitals brings, so the crystal may be unstable against one.", "The hull is built from a list of measured and predicted phases of these elements, in the same method. Most of those were relaxed by a learned potential and then loosely by DFT, which in a few left the potential's cell as it was.", "In our tests the cohesive energies of 22 transition metals missed by 0.4 eV per atom on average, and a compound carries its elements' errors in proportion.", "The states at the Fermi level are averaged over about 0.1 eV.", "The formation energy is relative to fcc Ag, bcc Ba, bcc V and orthorhombic S₈.", "Our list of phases has no other structure of this formula, so none was compared.", "Without a U, r²SCAN can turn an insulating sulfide or selenide with moments into a metal, as r²SCAN did GaV₄S₈ in our tests, though most such metals had no gap in HSE06 either.", "r²SCAN can give a metal moments that are too large, or that the real one lacks, and can choose the wrong order."], "caution": "Some of these results are doubtful; see the notes after them.", "structure": {"cell": {"a": 6.6, "b": 7.079, "c": 8.091}, "sites": [["Ag", "4i", 0, 0, 0.3161], ["Ba", "2b", 0.5, 0, 0], ["V", "2d", 0, 0.5, 0], ["S", "8k", 0.1855, 0.3121, 0.8397]], "relaxed_in": "r²SCAN", "before_relaxation": {"source": "a calculated one from the Alexandria database", "space_group": "I222", "cell": {"a": 6.611, "b": 7.156, "c": 8.134}, "sites": [["Ag", "4i", 0, 0, 0.3104], ["Ba", "2b", 0.5, 0, 0], ["V", "2d", 0, 0.5, 0], ["S", "8k", 0.1856, 0.3134, 0.8401]]}}, "values": {"formation_energy_eV_per_atom": -1.068, "energy_above_hull_meV_per_atom": 26, "cohesive_energy_eV_per_atom": 4.1, "band_gap_eV": 0.0, "states_at_fermi_level_per_eV_per_atom": 0.2, "unenhanced_sommerfeld_coefficient_mJ_per_K2_per_mol_of_atoms": 0.46, "density_g_per_cm3": 4.68, "volume_Å3_per_atom": 23.63, "magnetic_order": "ferromagnetic", "kind_of_order_is_decided_in_this_method": false, "net_moment_μB_per_formula_unit": 1.0, "dimensions_of_bonding": 3, "is_polar": false, "nearest_neighbours_Å": {"V–S": 2.23, "Ag–S": 2.47, "Ba–S": 3.29}, "neighbours": {"Ag": "4 S (2 at 2.47 and 2 at 2.82 Å, the nearest two 171° apart) and 1 Ag at 2.98 Å [AgS₄, with angles of 89, 95, 127 and 171°]", "Ba": "8 S (4 at 3.29 and 4 at 3.30 Å) [BaS₈ triangular dodecahedron]", "V": "4 S at 2.23 Å [VS₄ tetrahedron, angles 107 to 113°]", "S": "1 V at 2.23 Å, 2 Ag at 2.47 and 2.82 Å and 2 Ba at 3.29 and 3.30 Å"}, "shortest_distances_of_other_pairs_Å": {"Ag–V": 3.62, "Ag–Ba": 3.84}, "lowest_mixture_of_other_formulas": [{"formula": "Ag2S", "space_group": "Cmcm", "share_of_atoms": 0.375, "formation_energy_eV_per_atom": -0.125, "structure_is_from": "the Materials Project"}, {"formula": "Ba3V2S7", "space_group": "P6_3", "share_of_atoms": 0.3, "formation_energy_eV_per_atom": -1.826, "structure_is_by_analogy": true}, {"formula": "Ba3V2S8", "space_group": "R-3m", "share_of_atoms": 0.217, "formation_energy_eV_per_atom": -1.705, "structure_is_from": "OQMD"}, {"formula": "V5S8", "space_group": "C2/m", "share_of_atoms": 0.108, "formation_energy_eV_per_atom": -1.2, "structure_is_from": "the Materials Project"}], "energy_above_that_mixture_meV_per_atom": 26}, "notes_on_the_results": {"notes": ["Through its 4 S, Ag shares edges with 4 Ba, and corners with 4 Ag (Ag–S–Ag 139°) and 4 V. Through its 8 S, Ba shares edges with 8 Ag and 2 V, and corners with 8 Ba and 4 V. Through its 4 S, V shares edges with 2 Ba, and corners with 8 Ag and 4 Ba.", "The magnetic order is undecided, since the lowest states are too close to rank with confidence.", "It has no gap, as the valence and conduction bands overlap, by at least 0.24 eV."]}, "run_times": {"relaxation_and_ground_state": ["The learned potential PET-OMat, first guess at the structure, which DFT may not use (8 atoms): 9 s on 4 vCPUs (AMD EPYC).", "r²SCAN single point, 5 runs (8 atoms): from 16 s (192 k-points, light settings) to 36 s (6×6×6 k-mesh, spin-polarised, light settings) on 4 vCPUs (AMD EPYC), summing to 2.1 min.", "r²SCAN single point, 6 runs (spin-polarised): from 22 s (16 atoms, 96 k-points, light settings) to 57 s (16 atoms, 250 k-points) on 16 vCPUs (AMD EPYC), summing to 3.0 min.", "r²SCAN relaxation (8 atoms, 6×6×6 k-mesh, spin-polarised, 6 steps): 27 s on 16 vCPUs (AMD EPYC).", "r²SCAN single point with band energies, 5 runs (8 atoms, 500 k-points, spin-polarised): from 30 s (bands at 14 k-points) to 65 s (bands at 622 k-points) on 16 vCPUs (AMD EPYC), summing to 3.5 min.", "Together these used 2.0 vCPU-hours."]}}